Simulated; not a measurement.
{"formula": "C13H10ClNO3S", "space_group": "P-1", "property": "spin–orbit splittings at the band edges", "method": {"name": "r²SCAN with spin–orbit coupling", "program": "dft", "known_error": "In our tests on 11 semiconductors with no atom heavier than tellurium, r²SCAN's split-off energies were typically 5% under the measured ones (in Carrier and Wei, arXiv:cond-mat/0403409), while its gaps are usually too narrow, and its spin splittings have had only one test against measurement (Sakano et al., arXiv:1205.3005)."}, "notes": ["The bands, and so the gap, were made self-consistent with spin–orbit coupling, with no atom moved.", "The crystal has an inversion, which with time reversal keeps every level twofold, so no band's spins are split.", "Coordinates of k are in the reciprocal axes of the conventional cell.", "The remaining notes are on the crystal's structure and ground state.", "In a crystal of molecules, the gap in r²SCAN+rVV10 was typically 35 to 45% narrower than by G₀W₀ in our tests."], "structure": {"cell": {"a": 7.891, "b": 9.135, "c": 9.392, "alpha": 75.23, "beta": 66.5, "gamma": 78.83}, "sites": [["C", "2i", 0.0345, 0.0126, 0.2078], ["C", "2i", 0.0379, 0.1427, 0.2574], ["C", "2i", 0.1029, 0.8173, 0.6081], ["C", "2i", 0.1072, 0.0811, 0.7036], ["C", "2i", 0.1441, 0.5546, 0.1555], ["C", "2i", 0.1675, 0.6492, 0.009], ["C", "2i", 0.2446, 0.0447, 0.5654], ["C", "2i", 0.2446, 0.9115, 0.519], ["C", "2i", 0.2716, 0.546, 0.2258], ["C", "2i", 0.3158, 0.7371, 0.9329], ["C", "2i", 0.392, 0.8751, 0.3707], ["C", "2i", 0.4226, 0.633, 0.1492], ["C", "2i", 0.4424, 0.73, 0.0035], ["H", "2i", 0.0258, 0.4889, 0.2166], ["H", "2i", 0.0666, 0.6557, 0.956], ["H", "2i", 0.1001, 0.716, 0.5693], ["H", "2i", 0.1426, 0.9849, 0.0999], ["H", "2i", 0.1114, 0.181, 0.7438], ["H", "2i", 0.1504, 0.2135, 0.1902], ["H", "2i", 0.354, 0.1175, 0.4927], ["H", "2i", 0.3325, 0.8131, 0.82], ["H", "2i", 0.4175, 0.6495, 0.4927], ["H", "2i", 0.4456, 0.198, 0.0522], ["O", "2i", 0.2723, 0.2748, 0.8805], ["O", "2i", 0.3622, 0.5158, 0.6923], ["O", "2i", 0.4491, 0.9678, 0.2489], ["N", "2i", 0.462, 0.7215, 0.385], ["S", "2i", 0.415, 0.3646, 0.7658], ["Cl", "2i", 0.2349, 0.4279, 0.4092]], "relaxed_in": "r²SCAN+rVV10", "starting_structure": "a measured one from the Crystallography Open Database"}, "values": {"r²SCAN_gap_without_the_coupling_eV": 3.81, "r²SCAN_gap_with_the_coupling_eV": 3.81, "valence_top_at": "zone-boundary point k = (0.5, 0.5, 0)", "conduction_bottom_at": "near k = (0.17, 0.33, −0.08)", "valence_spin_splitting_meV": 0, "valence_spin_splitting_coefficient_α_eV_Å": 0, "conduction_spin_splitting_meV": 0, "conduction_spin_splitting_coefficient_α_eV_Å": 0}, "ground_state": {"method": "r²SCAN+rVV10", "program": "dft", "energy_above_hull_meV_per_atom": 286, "magnetic_order": "none"}, "notes_on_the_results": {"notes": ["Without the coupling, neither edge is a threefold level that lies clear of the other bands, so no split-off energy is given.", "The remaining notes are on the crystal's structure and ground state.", "Its volume ends 6% smaller than in the measured structure from which it began. The calculation leaves out thermal and zero-point expansion."]}, "run_times": {"this_property": ["r²SCAN single point, 2 runs (58 atoms): 10 s (18 k-points) and 21 s (72 k-points) on 16 vCPUs.", "r²SCAN single point with band energies, 3 runs (58 atoms, 18 k-points): from 9 s (bands at 15 k-points) to 41 s (bands at 77 k-points) on 16 vCPUs, summing to 78 s.", "r²SCAN+SOC single point with band energies (58 atoms, 18 k-points, with a search for the band edges over many further k-points): 46 s on 16 vCPUs (Intel Xeon).", "Together these used 41 vCPU-minutes."]}}